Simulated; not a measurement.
{"formula": "Sr3IrGe3", "space_group": "Cmcm", "property": "plasma frequency and Fermi velocity", "method": {"name": "r²SCAN", "program": "The DFT code and BoltzTraP2 26.3.1", "known_error": "In our tests on 28 metals, its plasma frequencies missed the measured ones by 13% in the median and were mostly too high, most of all in the magnets Fe and FeSn, at 1.7 and 2.6 times the measured."}, "notes": ["BoltzTraP2 interpolated the bands from 134 irreducible k-points. The sums over the Fermi surface are at 300 K, without spin–orbit coupling. The plasma frequency is Drude's, unscreened. All electrons are taken to have one mean free path λ, which isn't calculated. Correlations that make electrons heavier are left out."], "structure": {"cell": {"a": 4.356, "b": 11.321, "c": 14.09}, "sites": [["Sr", "4c", 0, 0.0125, 0.25], ["Sr", "8f", 0, 0.2712, 0.6014], ["Ir", "4a", 0, 0, 0], ["Ge", "4c", 0, 0.3088, 0.25], ["Ge", "8f", 0, 0.4411, 0.0859]], "relaxed_in": "r²SCAN", "starting_structure": "a calculated one from the Alexandria database"}, "values": {"plasma_frequency_eV": 2.55, "rms_fermi_velocity_1e5_m_per_s": 3.72, "resistivity_times_mean_free_path_1e-16_ohm_m2": 29.7, "lowest_plasma_frequency_eV": 1.24, "highest_plasma_frequency_eV": 3.85, "resistivity_times_mean_free_path_along_best_axis_1e-16_ohm_m2": 13.9, "resistivity_times_mean_free_path_along_worst_axis_1e-16_ohm_m2": 132}, "ground_state": {"method": "r²SCAN", "program": "dft", "energy_above_hull_meV_per_atom": 90, "magnetic_order": "none"}, "notes_on_the_results": {"notes": ["The plasma frequency is 3.85 eV along a, 1.78 along c and 1.24 along b, with a root mean square of 2.55. On their own k-mesh, these sums have 0.45 states per eV and atom at the Fermi level.", "The resistivity times λ is 13.9 × 10⁻¹⁶ Ω m² along a, 47.2 along c and 132 along b, with a harmonic mean of 29.7."]}, "run_times": {"this_property": ["r²SCAN single point with band energies, 3 runs (14 atoms, 180 k-points): from 10 s (bands at 60 k-points) to 67 s (bands at 134 k-points) on 16 vCPUs (Intel Xeon), summing to 2.1 min.", "BoltzTraP2, band interpolation and Boltzmann transport, 2 runs (14 atoms, 6 bands): 2 s (60 irreducible k-points) and 2 s (134 irreducible k-points) on 4 vCPUs (Intel Xeon).", "Together these used 35 vCPU-minutes."]}}